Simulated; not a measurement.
{"material": "amorphous SiO₂/largely crystalline HfO₂ with an oxide layer of 75% Gd and 25% V", "family": "dipole layers between amorphous silica and largely crystalline hafnia", "design": {"dopant": "V", "codopant": "Gd", "share": 75}, "added_cations_1e14_per_cm2": {"Gd": 5.44, "V": 1.81}, "method": "Learned potentials made this structure. NEP89 quenched the two films, and PET-MAD relaxed them, and then, with every mass set to 25 u, melted the middle of the stack at 5000 K, held it at 3200 K for 4.5 ps, cooled it to 1400 K in 9 ps and then to 100 K, and relaxed it. r²SCAN in VASP at 420 eV (PAW, Γ point, dipole correction) then relaxed it for up to 12 steps, towards 0.12 eV/Å. Atoms tagged 0 stayed where the potentials put them, and those tagged 2 moved as one body. A threshold shift is the vacuum step of a blank, which is the same stack with a layer of HfO₂, less this stack's. The learned potential is poor for open 4f shells, so it melted Y in place of Gd, and only the DFT relaxation tells the two apart. There Gd is trivalent, with its 4f electrons held in the core, so their levels are left out of the gap. Our DFT code has no PAW file of Eu, Gd or Yb with 4f in the core, so VASP calculated these cells. The undoped ones are our DFT code's.", "check_against_measurements": "This method missed its check: for six elements, differences between mean shifts were 0.32 V off, where 0.25 was allowed and predicting no change gives 0.44. That supports a large change's direction, and not its size. The other quantities are unchecked. Measured with Gd alone, in other stacks: about −0.35 V from a cap of unknown dose, though +0.11 V without the gate's silicon overlayer (Caraveo-Frescas et al., Applied Physics Letters, 2012). No measured shift was compared for V.", "limits": "There is no silicon channel, gate metal or fixed charge, and the layer was put at the interface by hand. The potentials have no explicit long-range electrostatics. PET-MAD's energies favour large dipoles more than r²SCAN's do, so it probably exaggerates differences between layers. The slab's free faces can set its gap. The melt's height is fixed by an assumed volume for each oxide, which the added thickness mostly repeats.", "note": "This is one small glass. Its step scatters from glass to glass by 0.6 to 1.2 V, depending on the layer, so only the mean of many is a prediction. A state's shares are of its weight inside VASP's PAW spheres, and another division would give other shares.", "zero_of_the_shifts": "The blank only adds HfO₂ to HfO₂, which should shift nothing, yet its vacuum step lies 0.26 ± 0.05 V from that of the stack with no layer, for an unknown cause. So the zero of these shifts is unsure by about that much, and those from the blank were mostly more negative than the measured ones.", "threshold_shift_of_all_cells_V": {"mean": -0.349, "standard_error": 0.066, "cells": 128, "mean_from_the_stack_with_no_layer": -0.084}, "r2SCAN": {"vacuum_step_hafnia_less_silica_eV": -1.105, "slab_gap_eV": 2.439, "highest_filled_state_shares": {"O": 0.93, "Si": 0.0, "Hf": 0.05, "Gd": 0.02, "V": 0.0}, "lowest_empty_state_shares": {"O": 0.14, "Si": 0.0, "Hf": 0.04, "Gd": 0.0, "V": 0.81}, "threshold_shift_V": -0.539, "largest_force_left_eV_per_angstrom": 0.537, "dopants": {"Gd": {"effective_coordination_number": 5.13, "oxygen_bond_angstrom": 2.287, "share_of_its_oxygens_on_Si": 0.15, "share_of_its_oxygens_on_Hf": 0.85}, "V": {"effective_coordination_number": 4.25, "oxygen_bond_angstrom": 1.774, "share_of_its_oxygens_on_Si": 0.3, "share_of_its_oxygens_on_Hf": 0.6}}, "Si_O_Si_bridges": 44, "oxygens_on_one_Si": 8, "O_O_bonds": 0}, "structure_from_the_learned_potentials": {"cell_angstrom": [10.5, 10.5, 29.0], "elements": "O Si Si O O Si Si O O Si O O Si O O O O O Si O O O O O O O O O Si O O Si O O O Si Si O O O Si O O O Si O O Si O O Si Si Si O Si O O O O Si O O Si Si Si O Si Si O O O O O O Hf O Hf Hf O O O O Hf Hf O Hf O O O O O O Hf Hf O O Hf Hf O O Hf O O Hf Hf O O O O Hf Hf O O Hf O O Hf O O O O O Hf O O Hf O Hf O Hf O O O O Hf O O O Hf O O O O Hf O O Gd O Gd Gd O O O Gd V O O O O O Gd Gd O O O V", "tags": "0111010000010110100011110101010100000000111101111010001110010101110110011122112221212211122212112211221222211112112111221212121112222212112211211111111111111111111111", "positions_angstrom": [[0.079, 10.281, 7.529], [8.389, 2.924, 11.438], [6.706, 6.632, 10.32], [9.219, 1.657, 12.013], [1.404, 2.57, 7.325], [6.849, 3.653, 8.963], [5.028, 10.358, 6.893], [2.867, 2.865, 5.215], [10.083, 4.404, 7.549], [9.795, 4.608, 5.937], [2.537, 8.238, 8.297], [0.548, 0.024, 12.638], [1.362, 2.436, 5.704], [8.95, 9.392, 11.602], [5.932, 0.354, 10.819], [9.0, 10.304, 5.37], [0.236, 8.476, 10.026], [5.268, 10.115, 8.472], [1.043, 3.939, 8.125], [8.203, 4.44, 5.586], [8.509, 9.211, 8.992], [6.372, 6.226, 11.841], [0.209, 6.028, 13.145], [2.258, 8.688, 13.145], [4.459, 1.349, 6.59], [9.221, 4.11, 12.186], [0.972, 0.906, 5.313], [3.824, 9.362, 10.809], [0.024, 10.211, 5.892], [2.314, 4.77, 11.876], [4.045, 9.175, 6.36], [5.672, 1.972, 11.093], [6.815, 3.069, 7.369], [0.403, 8.743, 5.37], [2.076, 5.134, 7.73], [9.358, 0.05, 8.581], [3.682, 5.298, 7.952], [0.218, 3.483, 5.177], [10.279, 6.094, 5.488], [7.656, 1.917, 5.25], [3.648, 9.254, 12.458], [10.484, 8.621, 14.53], [1.532, 4.31, 19.113], [4.352, 2.316, 11.926], [0.621, 7.326, 6.11], [3.742, 5.222, 9.584], [6.892, 2.624, 11.965], [5.258, 9.568, 10.01], [8.366, 7.029, 10.521], [2.228, 7.192, 5.9], [1.125, 9.635, 13.891], [4.264, 2.882, 6.061], [7.805, 0.562, 6.115], [8.265, 0.832, 7.66], [9.867, 0.267, 11.566], [5.668, 2.786, 9.675], [6.661, 5.324, 9.261], [6.435, 10.212, 6.111], [4.238, 3.925, 7.318], [2.275, 5.061, 10.337], [4.31, 6.599, 7.199], [1.293, 3.838, 9.717], [3.308, 7.849, 6.909], [3.594, 1.838, 13.305], [1.169, 7.642, 8.985], [10.039, 0.613, 9.946], [7.058, 3.302, 5.798], [9.129, 8.453, 10.273], [1.491, 6.424, 9.97], [5.545, 3.432, 5.182], [0.199, 7.421, 7.695], [8.221, 3.24, 9.82], [1.671, 9.481, 18.445], [3.844, 10.451, 17.418], [4.201, 3.776, 22.297], [0.319, 3.779, 23.772], [8.5, 1.471, 16.84], [4.244, 6.103, 16.605], [5.616, 5.531, 21.814], [3.087, 5.526, 22.009], [2.761, 0.275, 23.82], [7.794, 8.598, 15.642], [6.865, 2.026, 23.398], [2.905, 5.638, 19.773], [8.338, 5.527, 22.01], [6.866, 9.025, 23.398], [7.539, 3.158, 16.258], [4.216, 0.369, 20.13], [3.841, 3.835, 20.299], [8.01, 7.275, 23.822], [5.57, 3.779, 23.77], [5.614, 2.029, 21.812], [5.309, 2.435, 16.426], [1.616, 9.024, 23.399], [9.955, 5.104, 17.518], [9.592, 3.754, 20.187], [1.615, 5.525, 23.4], [4.202, 7.277, 22.299], [8.9, 6.01, 15.105], [6.669, 5.644, 14.202], [1.615, 2.026, 23.398], [0.32, 0.279, 23.771], [6.749, 6.498, 17.413], [9.453, 3.776, 22.298], [9.452, 7.278, 22.298], [0.319, 7.281, 23.774], [0.365, 2.03, 21.814], [4.213, 7.902, 17.626], [10.278, 7.982, 17.049], [10.302, 8.771, 19.0], [10.297, 5.506, 19.381], [3.088, 9.025, 22.01], [8.291, 1.786, 18.805], [0.808, 4.08, 12.983], [8.011, 0.275, 23.82], [5.32, 4.432, 16.204], [1.967, 0.577, 17.102], [3.071, 2.43, 17.213], [2.76, 7.273, 23.822], [3.087, 2.028, 22.009], [9.234, 7.263, 19.93], [8.337, 9.027, 22.01], [7.401, 5.192, 16.064], [2.761, 3.776, 23.823], [1.712, 1.4, 19.217], [9.451, 0.277, 22.297], [9.732, 0.068, 20.142], [10.265, 1.918, 19.567], [9.067, 9.928, 17.689], [4.201, 0.277, 22.297], [5.569, 0.281, 23.77], [0.366, 5.531, 21.815], [8.338, 2.027, 22.008], [5.569, 7.28, 23.773], [3.614, 9.154, 19.049], [0.366, 9.03, 21.814], [5.116, 7.427, 15.252], [5.391, 2.203, 18.508], [6.866, 5.525, 23.399], [5.616, 9.03, 21.815], [4.426, 5.532, 18.539], [1.32, 6.933, 19.412], [8.011, 3.775, 23.822], [3.542, 2.184, 19.32], [3.71, 0.207, 13.138], [1.644, 10.446, 15.233], [1.255, 3.838, 16.911], [4.878, 8.269, 12.841], [6.093, 7.0, 19.355], [8.542, 6.09, 12.94], [5.995, 8.069, 9.931], [6.577, 0.743, 16.579], [6.042, 9.2, 18.874], [5.799, 9.143, 16.598], [9.296, 9.178, 15.985], [4.452, 2.085, 14.683], [0.081, 1.897, 17.379], [2.341, 5.768, 16.446], [9.281, 0.302, 15.358], [2.123, 2.478, 13.322], [6.543, 0.757, 19.652], [0.463, 6.468, 15.327], [3.994, 5.739, 13.701], [4.041, 7.424, 20.217], [0.664, 4.187, 14.918], [5.271, 6.66, 13.592]]}, "structure_after_r2SCAN": {"cell_angstrom": [10.5, 10.5, 29.0], "elements": "O Si Si O O Si Si O O Si O O Si O O O O O Si O O O O O O O O O Si O O Si O O O Si Si O O O Si O O O Si O O Si O O Si Si Si O Si O O O O Si O O Si Si Si O Si Si O O O O O O Hf O Hf Hf O O O O Hf Hf O Hf O O O O O O Hf Hf O O Hf Hf O O Hf O O Hf Hf O O O O Hf Hf O O Hf O O Hf O O O O O Hf O O Hf O Hf O Hf O O O O Hf O O O Hf O O O O Hf O O Gd O Gd Gd O O O Gd V O O O O O Gd Gd O O O V", "tags": "0111010000010110100011110101010100000000111101111010001110010101110110011122112221212211122212112211221222211112112111221212121112222212112211211111111111111111111111", "positions_angstrom": [[0.079, 10.281, 7.529], [8.276, 2.867, 11.455], [6.677, 6.557, 10.232], [9.061, 1.561, 12.024], [1.404, 2.57, 7.325], [6.816, 3.6, 8.945], [5.028, 10.358, 6.893], [2.867, 2.865, 5.215], [10.083, 4.404, 7.549], [9.795, 4.608, 5.937], [2.537, 8.238, 8.297], [0.532, -0.057, 12.428], [1.362, 2.436, 5.704], [8.847, 9.343, 11.521], [5.974, 0.263, 10.798], [9.0, 10.304, 5.37], [0.2, 8.441, 10.017], [5.268, 10.115, 8.472], [1.043, 3.939, 8.125], [8.203, 4.44, 5.586], [8.51, 9.19, 8.918], [6.356, 6.081, 11.733], [0.281, 5.936, 12.814], [2.191, 8.509, 12.929], [4.459, 1.349, 6.59], [9.148, 4.036, 12.161], [0.972, 0.906, 5.313], [3.802, 9.324, 10.69], [0.024, 10.211, 5.892], [2.447, 4.704, 11.852], [4.045, 9.175, 6.36], [5.616, 1.869, 11.007], [6.815, 3.069, 7.369], [0.403, 8.743, 5.37], [2.076, 5.134, 7.73], [9.358, 0.05, 8.581], [3.682, 5.298, 7.952], [0.218, 3.483, 5.177], [10.279, 6.094, 5.488], [7.656, 1.917, 5.25], [3.61, 9.089, 12.318], [10.379, 8.424, 14.114], [1.1, 4.23, 18.766], [4.209, 2.118, 11.704], [0.621, 7.326, 6.11], [3.782, 5.231, 9.574], [6.758, 2.585, 11.939], [5.27, 9.509, 9.971], [8.333, 6.976, 10.4], [2.228, 7.192, 5.9], [1.042, 9.468, 13.615], [4.264, 2.882, 6.061], [7.805, 0.562, 6.115], [8.265, 0.832, 7.66], [9.756, 0.222, 11.514], [5.636, 2.698, 9.602], [6.63, 5.264, 9.17], [6.435, 10.212, 6.111], [4.238, 3.925, 7.318], [2.328, 5.073, 10.333], [4.31, 6.599, 7.199], [1.29, 3.87, 9.729], [3.308, 7.849, 6.909], [3.474, 1.674, 13.096], [1.173, 7.639, 8.989], [9.994, 0.63, 9.935], [7.058, 3.302, 5.798], [9.084, 8.405, 10.198], [1.55, 6.44, 9.981], [5.545, 3.432, 5.182], [0.199, 7.421, 7.695], [8.158, 3.177, 9.832], [1.505, 9.349, 18.157], [3.674, 10.34, 17.102], [3.799, 3.609, 21.829], [-0.083, 3.612, 23.304], [8.364, 1.245, 16.405], [4.269, 5.918, 16.268], [5.214, 5.364, 21.346], [2.685, 5.359, 21.541], [2.359, 0.108, 23.352], [7.726, 8.331, 14.988], [6.462, 1.858, 22.93], [2.668, 5.523, 19.106], [7.936, 5.359, 21.542], [6.463, 8.858, 22.93], [7.522, 2.952, 15.79], [3.957, 0.215, 19.734], [3.433, 3.71, 19.804], [7.608, 7.107, 23.353], [5.168, 3.612, 23.301], [5.212, 1.862, 21.344], [5.354, 2.347, 16.069], [1.214, 8.856, 22.931], [9.26, 4.802, 17.328], [9.215, 3.546, 19.796], [1.213, 5.358, 22.932], [3.8, 7.109, 21.831], [9.091, 5.833, 14.928], [6.74, 5.666, 14.134], [1.213, 1.858, 22.93], [-0.082, 0.112, 23.303], [6.719, 6.494, 17.114], [9.051, 3.609, 21.83], [9.05, 7.11, 21.83], [-0.083, 7.113, 23.306], [-0.037, 1.863, 21.346], [4.102, 7.748, 17.217], [10.25, 7.859, 16.658], [10.154, 8.523, 18.616], [9.931, 5.326, 19.125], [2.686, 8.858, 21.542], [8.104, 1.621, 18.342], [0.806, 3.978, 12.718], [7.609, 0.108, 23.352], [5.467, 4.309, 16.094], [1.804, 0.392, 16.805], [2.828, 2.294, 16.878], [2.358, 7.106, 23.354], [2.685, 1.861, 21.54], [8.882, 7.108, 19.551], [7.935, 8.86, 21.541], [7.647, 5.045, 16.026], [2.359, 3.608, 23.355], [1.48, 1.321, 18.854], [9.049, 0.11, 21.828], [9.445, -0.106, 19.689], [10.016, 1.734, 19.178], [8.678, 9.599, 17.238], [3.798, 0.11, 21.829], [5.167, 0.113, 23.302], [-0.036, 5.363, 21.347], [7.936, 1.86, 21.54], [5.167, 7.112, 23.305], [3.521, 8.996, 18.628], [-0.036, 8.862, 21.346], [5.084, 7.376, 14.996], [5.23, 2.054, 18.117], [6.464, 5.358, 22.931], [5.214, 8.862, 21.347], [4.453, 5.396, 18.226], [0.923, 6.815, 19.006], [7.609, 3.608, 23.354], [3.357, 1.994, 18.894], [3.661, 0.03, 13.05], [1.521, 10.218, 14.976], [1.03, 3.604, 16.644], [4.76, 7.99, 12.605], [5.979, 6.793, 19.13], [8.589, 6.155, 12.824], [5.98, 8.003, 9.866], [6.455, 0.583, 16.167], [5.815, 9.058, 18.629], [5.957, 8.9, 16.376], [9.154, 8.971, 15.568], [4.34, 2.083, 14.41], [-0.11, 1.632, 16.983], [2.303, 5.578, 16.593], [9.199, 0.097, 14.943], [1.978, 2.272, 13.048], [6.375, 0.647, 19.344], [0.694, 6.436, 14.954], [4.034, 5.45, 13.965], [3.701, 7.234, 19.772], [0.81, 4.187, 14.626], [5.272, 6.449, 13.494]]}, "run_times": ["melt and quench of 2 cells with the learned potential PET-MAD, 64 runs (166 atoms): 2,123 to 7,068 s each on 4 vCPUs (AMD EPYC, Intel Xeon).", "r²SCAN relaxation in VASP, 128 runs (166 atoms): 1,186 to 7,533 s each on 16 vCPUs (AMD EPYC, Intel Xeon).", "HSE06 single point in VASP, 4 runs (166 atoms): 1,596 to 2,105 s each on 16 vCPUs (AMD EPYC)."]}